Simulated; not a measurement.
{"formula": "K2ZnSi2O6", "space_group": "C222_1", "property": "dielectric response", "method": {"name": "r²SCAN perturbation theory, at 0 K", "program": "dft", "known_error": "In our tests against measurements, in r²SCAN, electronic permittivities of main-group and closed-shell compounds were typically 4% too high (65 crystals), and static ones under 20 were 4% off (85, mostly measured at room temperature)."}, "notes": ["The indices and the reflectance, at normal incidence, hold well below the gap and above the vibrations, and the polarisability is by Clausius and Mossotti's relation. A single permittivity is a mean over directions, and the single index and the reflectance follow from the mean electronic permittivity. The principal indices are listed lowest first, and the birefringence is their spread.", "Tensors have x along a and y in the plane of a and b, and a Born tensor is that of the atom at its site's listed position, with a row for each direction of the field. An element's sites are numbered in the structure's order.", "The listed frequencies are harmonic, at Γ and transverse, with each degenerate set given once. Stability away from Γ wasn't calculated.", "The static permittivity is for a cell that keeps its shape, so it leaves out any part from a piezoelectric strain.", "The remaining notes are on the crystal's structure and ground state.", "The gap in r²SCAN is typically 20 to 30% too narrow, by our tests."], "structure": {"cell": {"a": 6.297, "b": 9.543, "c": 10.438}, "sites": [["K", "8c", 0.1089, 0.1736, 0.4248], ["Zn", "4b", 0, 0.8057, 0.25], ["Si", "8c", 0.1528, 0.4835, 0.637], ["O", "4a", 0.4844, 0, 0], ["O", "4b", 0, 0.451, 0.25], ["O", "8c", 0.1385, 0.0794, 0.8765], ["O", "8c", 0.2006, 0.3208, 0.6644]], "relaxed_in": "r²SCAN", "starting_structure": "a measured one from the Crystallography Open Database"}, "values": {"static_permittivity": 7.48, "electronic_permittivity": 2.55, "ionic_permittivity": 4.92, "refractive_index": 1.6, "principal_refractive_indices": [1.587, 1.603, 1.604], "birefringence": 0.017, "reflectance_below_the_gap": 0.053, "electronic_polarisability_Å3_per_formula_unit": 12.8, "static_permittivity_tensor": [[6.39, 0, 0], [0, 7.11, 0], [0, 0, 8.92]], "electronic_permittivity_tensor": [[2.52, 0, 0], [0, 2.57, 0], [0, 0, 2.57]], "born_charges_e": [{"site": "K", "mean": 1.2, "tensor": [[1.24, 0.1, -0.06], [0.11, 1.16, 0.02], [-0.03, 0.01, 1.19]]}, {"site": "Zn", "mean": 1.98, "tensor": [[1.91, 0, -0.26], [0, 2.24, 0], [-0.03, 0, 1.8]]}, {"site": "Si", "mean": 3.0, "tensor": [[2.75, 0.23, -0.46], [0.18, 2.97, -0.21], [0.01, -0.01, 3.28]]}, {"site": "O1", "mean": -1.78, "tensor": [[-1.48, 0, 0], [0, -1.2, -0.23], [0, -0.18, -2.64]]}, {"site": "O2", "mean": -1.71, "tensor": [[-1.75, 0, -0.92], [0, -1.34, 0], [-0.9, 0, -2.05]]}, {"site": "O3", "mean": -1.76, "tensor": [[-1.89, 0.6, -0.14], [0.59, -1.83, 0.16], [-0.25, 0.21, -1.56]]}, {"site": "O4", "mean": -1.69, "tensor": [[-1.44, -0.19, 0.19], [-0.11, -2.15, 0.3], [0.15, 0.33, -1.47]]}], "infrared_active_frequencies_cm-1": [40, 67, 95, 96, 99, 118, 119, 128, 128, 130, 134, 143, 148, 156, 163, 180, 205, 210, 227, 228, 259, 297, 322, 329, 362, 374, 377, 399, 441, 451, 465, 487, 499, 512, 533, 581, 682, 720, 850, 900, 930, 931, 958, 984, 985, 990, 1005, 1041], "permittivity_that_each_adds": [0.73, 0.0, 0.05, 0.63, 0.34, 0.43, 0.18, 0.0, 0.02, 0.05, 0.01, 0.06, 0.01, 0.0, 0.4, 0.29, 0.1, 0.02, 0.21, 0.06, 0.06, 0.08, 0.01, 0.08, 0.03, 0.04, 0.0, 0.0, 0.0, 0.33, 0.09, 0.02, 0.0, 0.01, 0.0, 0.01, 0.03, 0.04, 0.14, 0.01, 0.08, 0.0, 0.04, 0.01, 0.03, 0.12, 0.02, 0.02], "other_optical_frequencies_cm-1": [75, 96, 118, 142, 174, 207, 258, 378, 407, 487, 548, 700, 755, 977, 994], "highest_polar_longitudinal_frequency_cm-1": 1079}, "ground_state": {"method": "r²SCAN", "program": "dft", "energy_above_hull_meV_per_atom": 0, "magnetic_order": "none"}, "notes_on_the_results": {"notes": ["Of the 4.92 that the ions add to the mean permittivity, 0.73 comes from the vibration at 40 cm⁻¹ (kinetic energy 42% O, 22% K, 20% Zn and 15% Si), 0.63 from that at 96 cm⁻¹ (79% K and 12% O) and 0.43 from that at 118 cm⁻¹ (54% O and 41% K). The polar vibrations' mean frequency, weighted by what each adds and taken over inverse squares, is 86 cm⁻¹.", "The lowest optical vibration's kinetic energy is 42% O, 22% K, 20% Zn and 15% Si, and the highest one's 78% O and 22% Si."]}, "run_times": {"this_property": ["r²SCAN DFPT Γ-point phonons, permittivity and Born charges with their ground state (22 atoms, 32 k-points, further k-points of its own for the field's response): 43 s on 16 vCPUs (AMD EPYC)."]}}